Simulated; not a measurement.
{"material": "amorphous As₁₆Sb₁₆S₅₃Se₁₅", "family": "selector and phase-change alloys", "design": {"base": "S", "second": "As", "second_percent": 16, "third": "Se", "third_percent": 15, "fourth": "Sb", "fourth_percent": 16}, "nominal_atomic_percent": {"As": 16.0, "S": 53.0, "Sb": 16.0, "Se": 15.0}, "method": "A learned potential (a NEP) made 4 melts of about 100 atoms at 1400 K. The DFT code then cooled them on r²SCAN+rVV10's own forces, from 1200 to 300 K at 14 K/ps under 0.3 GPa, at Γ, with large-core PAW datasets, a cutoff of 300 eV, a smearing of 0.15 eV, steps of 7 fs and a loose convergence of the electrons. It then relaxed the atoms and the volume at 0 K, with its usual datasets. The load was chosen to bring six trial glasses near their measured densities when a learned potential cooled them. So fast a quench leaves more disorder than a real glass has, and the composition may really crystallise or unmix. The DFT code calculated the cells in r²SCAN+rVV10 at Γ, without spin. A cell counts as relaxed if no force is over 0.15 eV/Å. A learned potential proposes how the ions follow a strain or a field, and directions in which it slides are pinned. That can leave one cell's modulus a fifth too high. The moduli are Voigt's averages, an upper bound. Neighbours are counted within 0.4 Å of the sum of their covalent radii but not across four-membered rings, and their means are over the atoms. The mean bond length averages each kind of bond's median. The formation energy is from the elements' crystals, in the same build and at the same cutoff but on their own k-meshes, with no correction. The electrons' responses are plain r²SCAN's. ε∞ and the Born charges are by perturbation theory, on a shifted 2×2×2 mesh. The spectrum is the DFT code's, of independent electrons on a 2×2×2 mesh, with the empty bands raised by HSE06's shift. Tauc's line is fitted where α is 100,000 to 400,000 per cm. The index is at 1550 nm, from that spectrum alone. The index leaves out the defects' absorption, below the Tauc gap or under 0.25 eV in r²SCAN. From that cut up to the foot of the range of Tauc's fit, or to 0.2 eV above the cut if that is higher, ε₂ is capped by a curve of Tauc's form, (1 − cut/E)², which is scaled to meet the spectrum there, so that ε₂ falls to zero with no step. That shape is a choice. The index's standard error holds the cut and the cap still. A nearly gapless cell's index can be a fifth from the others'. In plain r²SCAN the mean gap of the cells is 1.26 eV at Γ, but 1.20 eV on the spectrum's mesh, so a gap at Γ can overstate a cell's band gap.", "check_against_measurements": "None of these values has been checked against measurements.", "density_g_per_cm3": {"mean": 3.548, "standard_error": 0.052, "cells": 4}, "youngs_modulus_gpa": null, "refractive_index": {"mean": 2.544, "standard_error": 0.025, "cells": 4}, "static_dielectric_constant": {"mean": 10.675, "standard_error": 0.607, "cells": 4}, "tauc_gap_ev": {"mean": 1.889, "standard_error": 0.025, "cells": 4}, "mean_coordination": {"mean": 2.345, "standard_error": 0.005, "cells": 4}, "mean_bond_length_angstrom": {"mean": 2.366, "standard_error": 0.002, "cells": 4}, "formation_energy_ev_per_atom": {"mean": -0.085, "standard_error": 0.004, "cells": 4}, "reuss_lower_bound_on_youngs_modulus_gpa": null, "neighbours": {"As": {"As": {"number": 0.094, "median_distance_angstrom": 2.531}, "S": {"number": 2.203, "median_distance_angstrom": 2.276}, "Sb": {"number": 0.047, "median_distance_angstrom": 2.742}, "Se": {"number": 0.656, "median_distance_angstrom": 2.428}}, "S": {"As": {"number": 0.665, "median_distance_angstrom": 2.276}, "S": {"number": 0.491, "median_distance_angstrom": 2.057}, "Sb": {"number": 0.731, "median_distance_angstrom": 2.486}, "Se": {"number": 0.123, "median_distance_angstrom": 2.222}}, "Sb": {"As": {"number": 0.047, "median_distance_angstrom": 2.742}, "S": {"number": 2.422, "median_distance_angstrom": 2.486}, "Se": {"number": 0.625, "median_distance_angstrom": 2.619}}, "Se": {"As": {"number": 0.7, "median_distance_angstrom": 2.428}, "S": {"number": 0.433, "median_distance_angstrom": 2.222}, "Sb": {"number": 0.667, "median_distance_angstrom": 2.619}, "Se": {"number": 0.233, "median_distance_angstrom": 2.348}}}, "spectrum": {"note": "Near and below the gap it includes the defect states that so fast a quench leaves. There one cell's transition can dominate, and so coarse a mesh can exaggerate it.", "photon_energy_ev": [0.9, 1.4, 1.9, 2.4, 2.9, 3.4, 3.9, 4.4, 4.9], "epsilon_2": [0.0, 0.129, 0.162, 1.413, 3.772, 6.088, 7.787, 8.419, 8.595]}, "each_cells_hse06_gap_between_levels_at_gamma_ev": [1.871, 1.845, 1.345, 1.99], "hse06_shift_of_the_spectrum_ev": 0.532, "each_cells_refractive_index": [2.471, 2.576, 2.577, 2.552], "notes_on_the_results": {"why_null": "Values of youngs_modulus_gpa and reuss_lower_bound_on_youngs_modulus_gpa that aren't known to be sound are left out.", "remarks": ["HSE06's highest filled and lowest empty levels at Γ may be a defect's.", "HSE06's shift is how much further apart it puts the six levels on each side of the gap, on average, than r²SCAN does.", "Tauc's line is fitted to the cells' mean r²SCAN spectrum of independent electrons, raised by HSE06's shift, where α is 100,000 to 400,000 cm⁻¹.", "The cells that have a spectrum have a mean density of 3.548 g/cm³.", "The index depends on the place and the shape of its cut. With a linear ramp from 0.2 eV below the cut to 0.2 eV above it, in place of the cap, it would be 2.549."]}, "run_times": ["melt and quench on a learned NEP in LAMMPS, and an anneal on PET-MAD-S 1.6, of which only 4 hot melts are used here, 6 runs (100 atoms): 1,235 to 1,287 s each on 4 vCPUs (AMD EPYC).", "r²SCAN+rVV10 dynamics in the DFT code, for one of a quench's four stages, 16 runs (100 atoms): 264 to 570 s each on one H100.", "r²SCAN+rVV10 relaxation, 4 runs (100 atoms): 158 to 301 s each on 8 vCPUs (AMD EPYC, Intel Xeon).", "r²SCAN optical spectrum and HSE06 levels in the DFT code, 4 runs (100 atoms): 224 to 377 s each on 16 vCPUs (Intel Xeon).", "r²SCAN+rVV10 elastic constants in the DFT code, with the ions' moves proposed by the learned potential PET-MAD-S 1.6, 4 runs (100 atoms): 174 to 323 s each on 16 vCPUs (AMD EPYC, Intel Xeon).", "r²SCAN response to a field in the DFT code, 4 runs (100 atoms): 16 to 33 s each on one H100.", "r²SCAN+rVV10 force constants in the DFT code, along moves proposed by the learned potential PET-MAD-S 1.6, 4 runs (100 atoms): 128 to 145 s each on 16 vCPUs (AMD EPYC)."]}